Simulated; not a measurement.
{"formula": "CaHCl", "space_group": "P4/nmm", "property": "elastic stiffness", "method": {"name": "r²SCAN, from the stresses under strains of about 1% with the atoms relaxed, at 0 K", "program": "dft", "known_error": "In our tests of r²SCAN on semiconductors and insulators without moments, the bulk modulus was typically 6% from the measured one (167 crystals), and the shear modulus 4%, mostly too high (57)."}, "notes": ["The constants are the independent ones, in Voigt's notation, with x along a and y in the plane of a and b.", "The first three moduli are a polycrystal's, as Hill's means of Reuss's and Voigt's bounds, and they give the sound speeds and the Debye temperature. The hydrostatic bulk modulus is a single crystal's, in the limit of zero pressure. The minimum conductivity is Cahill's estimate of what vibrations alone would carry in the same solid fully disordered, at high temperature, and isn't the crystal's.", "An elastically stable crystal can still have unstable vibrations.", "The remaining notes are on the crystal's structure and ground state.", "The gap in r²SCAN is typically 20 to 30% too narrow, by our tests."], "structure": {"origin_choice": 2, "cell": {"a": 3.806, "c": 6.914}, "sites": [["Ca", "2c", 0.25, 0.25, 0.1914], ["H", "2a", 0.75, 0.25, 0], ["Cl", "2c", 0.25, 0.25, 0.6532]], "relaxed_in": "r²SCAN", "starting_structure": "a calculated one from the Materials Project"}, "values": {"bulk_modulus_GPa": 44.5, "shear_modulus_GPa": 27.5, "young_modulus_GPa": 68.4, "poisson_ratio": 0.24, "elastically_stable": true, "elastic_constants_GPa": {"C11": 99.1, "C12": 24.8, "C13": 35.1, "C33": 42.8, "C44": 36.0, "C66": 36.1}, "density_g_per_cm3": 2.54, "hydrostatic_bulk_modulus_GPa": 41.2, "bulk_modulus_bounds_GPa": [41.2, 47.9], "shear_modulus_bounds_GPa": [23.7, 31.4], "universal_anisotropy_index": 1.8, "bulk_over_shear_modulus": 1.62, "young_moduli_along_x_y_z_GPa": [70.1, 70.1, 22.9], "linear_compressibilities_along_x_y_z_per_TPa": [2.71, 2.71, 18.9], "longitudinal_sound_speed_km_per_s": 5.66, "transverse_sound_speed_km_per_s": 3.29, "mean_sound_speed_km_per_s": 3.65, "debye_temperature_K": 426, "minimum_lattice_thermal_conductivity_W_per_m_K": 1.0}, "measured": ["Measured: density 2.45 g/cm³ (PbClF type, 298 K)."], "ground_state": {"method": "r²SCAN", "program": "dft", "energy_above_hull_meV_per_atom": 0, "magnetic_order": "none"}, "run_times": {"this_property": ["r²SCAN relaxation in a fixed cell for the elastic constants, 4 runs (6 atoms, 192 k-points, 4 steps): 8 to 14 s each on 4 vCPUs (AMD EPYC), summing to 46 s."]}}